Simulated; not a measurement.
{"formula": "Cu2PO4", "space_group": "P-1", "property": "electric field gradients and quadrupole couplings", "method": {"name": "r²SCAN", "program": "dft", "known_error": "In our tests on 74 crystals, none a known magnet or with a U, 83 quadrupole couplings lay typically 10% from the measured ones, but small ones can be far off, and in four salts with nearly degenerate d orbitals Fe's Mössbauer splittings were mostly 1.6 to 3 times too large."}, "notes": ["The gradients are for atoms at rest. Vzz is the tensor's principal value of largest size. A coupling is the size of eQVzz/h, for the isotope's tabulated quadrupole moment Q (Stone, IAEA, INDC(NDS)-0833, 2021). A site's number counts its element's sites in the structure's order.", "The gradients are those of the magnetic state, whose order, uneven filling of the orbitals or slight distortion can give a site a gradient or an asymmetry that the structure's symmetry forbids. Where it makes a site's atoms differ, the largest is given. An NQR line leaves out the hyperfine field of that order, which would split it.", "The remaining notes are on the crystal's structure and ground state.", "r²SCAN binds monovalent Cu in oxides too weakly against divalent Cu and the metal, by about 0.1 eV for each Cu atom in our test against measurement. So it makes Cu₂O unstable against CuO and Cu, though the real one is stable.", "Without a U, r²SCAN can turn an insulating oxide or halide with moments into a metal.", "r²SCAN can give a metal moments that are too large, or that the real one lacks, and can choose the wrong order."], "caution": "Some of these results are doubtful; see the notes after them.", "structure": {"cell": {"a": 5.999, "b": 6.2, "c": 9.27, "alpha": 74.13, "beta": 84.31, "gamma": 79.59}, "sites": [["Cu", "2i", 0.026, 0.1162, 0.2286], ["Cu", "2i", 0.192, 0.3272, 0.4709], ["Cu", "2i", 0.4356, 0.1856, 0.8485], ["Cu", "2i", 0.4515, 0.6164, 0.8666], ["P", "2i", 0.1209, 0.6989, 0.1164], ["P", "2i", 0.2901, 0.805, 0.5019], ["O", "2i", 0.1245, 0.2561, 0.8305], ["O", "2i", 0.1337, 0.6453, 0.4783], ["O", "2i", 0.151, 0.7132, 0.9452], ["O", "2i", 0.1947, 0.0495, 0.4091], ["O", "2i", 0.2416, 0.4608, 0.1996], ["O", "2i", 0.245, 0.885, 0.1451], ["O", "2i", 0.2783, 0.8024, 0.6685], ["O", "2i", 0.4731, 0.2619, 0.5614]], "relaxed_in": "r²SCAN", "starting_structure": "a calculated one from the Materials Project"}, "values": {"sites": {"Cu1": {"Vzz_1e21_V_per_m2": -10.1, "asymmetry": 0.42, "Vzz_axis": "at 82° to its shortest bond (to O)", "isotope": "63Cu", "quadrupole_coupling_size_MHz": 53.9, "highest_NQR_line_MHz": 27.7}, "Cu2": {"Vzz_1e21_V_per_m2": -13.9, "asymmetry": 0.67, "Vzz_axis": "at 69° to its shortest bond (to O)", "isotope": "63Cu", "quadrupole_coupling_size_MHz": 74.0, "highest_NQR_line_MHz": 39.6}, "Cu3": {"Vzz_1e21_V_per_m2": 6.69, "asymmetry": 0.87, "Vzz_axis": "at 88° to its shortest bond (to O)", "isotope": "63Cu", "quadrupole_coupling_size_MHz": 35.6, "highest_NQR_line_MHz": 19.9}, "Cu4": {"Vzz_1e21_V_per_m2": 2.57, "asymmetry": 0.95, "Vzz_axis": "at 84° to its shortest bond (to O)", "isotope": "63Cu", "quadrupole_coupling_size_MHz": 13.7, "highest_NQR_line_MHz": 7.8}, "P1": {"Vzz_1e21_V_per_m2": -1.51, "asymmetry": 0.45}, "P2": {"Vzz_1e21_V_per_m2": -1.98, "asymmetry": 0.45}, "O1": {"Vzz_1e21_V_per_m2": 10.9, "asymmetry": 0.09, "isotope": "17O", "quadrupole_coupling_size_MHz": 6.77, "highest_NQR_line_MHz": 2.03}, "O2": {"Vzz_1e21_V_per_m2": 8.97, "asymmetry": 0.81, "isotope": "17O", "quadrupole_coupling_size_MHz": 5.55, "highest_NQR_line_MHz": 1.52}, "O3": {"Vzz_1e21_V_per_m2": -9.42, "asymmetry": 0.71, "isotope": "17O", "quadrupole_coupling_size_MHz": 5.83, "highest_NQR_line_MHz": 1.62}, "O4": {"Vzz_1e21_V_per_m2": -10.5, "asymmetry": 0.65, "isotope": "17O", "quadrupole_coupling_size_MHz": 6.51, "highest_NQR_line_MHz": 1.83}, "O5": {"Vzz_1e21_V_per_m2": 8.15, "asymmetry": 0.86, "isotope": "17O", "quadrupole_coupling_size_MHz": 5.04, "highest_NQR_line_MHz": 1.37}, "O6": {"Vzz_1e21_V_per_m2": -10.1, "asymmetry": 0.64, "isotope": "17O", "quadrupole_coupling_size_MHz": 6.27, "highest_NQR_line_MHz": 1.76}, "O7": {"Vzz_1e21_V_per_m2": 8.05, "asymmetry": 0.91, "isotope": "17O", "quadrupole_coupling_size_MHz": 4.98, "highest_NQR_line_MHz": 1.34}, "O8": {"Vzz_1e21_V_per_m2": 8.61, "asymmetry": 0.91, "isotope": "17O", "quadrupole_coupling_size_MHz": 5.33, "highest_NQR_line_MHz": 1.43}}}, "ground_state": {"method": "r²SCAN", "program": "dft", "energy_above_hull_meV_per_atom": 24, "magnetic_order": "ferrimagnetic", "kind_of_order_is_decided_in_this_method": false}, "notes_on_the_results": {"notes": ["By Löwdin's projections, Cu1's d orbitals hold 9.38 electrons, and dxy + dx²−y² − (dxz + dyz)/2 − dz² is −0.53, with z along the axis of Vzz; Cu2's d orbitals hold 9.30 electrons, and dxy + dx²−y² − (dxz + dyz)/2 − dz² is −0.61, with z along the axis of Vzz; Cu3's d orbitals hold 9.69 electrons, and dxy + dx²−y² − (dxz + dyz)/2 − dz² is −0.10, with z along the axis of Vzz. These counts move charge from anions to cations, so they compare only between sites with like neighbours, and to about 0.03 electron. A positive imbalance makes Vzz more positive, but uneven p orbitals, which aren't counted, often outweigh it.", "At P1, P2, O1, O2, O3, O4, O5, O6, O7 and O8, a coarser mesh of k-points may change the gradient by up to a quarter, or by 0.04 × 10²¹ V/m² where it is small.", "Where the asymmetry is near 1, Vzz's sign and axis say little.", "The remaining notes are on the crystal's structure and ground state.", "The ground state's Fermi level lies about 0.8 eV below a gap of about 0.9 eV, with 4 holes between them for every 28 atoms."]}, "run_times": {"this_property": ["r²SCAN single point with electric field gradients, 2 runs (28 atoms, spin-polarised): 1.8 min (168 k-points) and 3.5 min (360 k-points) on 16 vCPUs (AMD EPYC).", "r²SCAN single point (28 atoms, 320 k-points, spin-polarised): 3.6 min on 16 vCPUs (AMD EPYC).", "Together these used 2.4 vCPU-hours."]}}